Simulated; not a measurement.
{"formula": "Ta0.5Fe1.5B", "space_group": "I4/mcm", "property": "random alloy", "of": {"alloy": "(Ta1-xFex)2B", "x": 0.75}, "method": {"name": "r²SCAN on a special quasirandom cell of 60 atoms, at 0 K and without the entropy of mixing", "program": "The DFT code, and icet 4.0 for the arrangement", "known_error": "We have no test on such alloys, and in our tests on eight alloys of two metals, the mixing energy missed the measured or fitted one by 17 meV per atom on average, and by 48 in Cu–Au."}, "notes": ["In our tests on metals, r²SCAN made strong magnets' moments 14% too large on average, and gave moments to many that have no magnetic order, which can also shift a mixing energy.", "r²SCAN puts the magnetic metals Cr, Fe and Co too low in energy beside many of their compounds, so one that has been made can seem unstable, most of all where that element is among its competing phases. In our tests, the formation energies of CoSb, Co₂P, Zr₂Co, HfCo₂, FeGe, FeSi and Cr₃Si lay about 0.1 to 0.2 eV per atom above measured ones, but those of Pt's alloys with Cr or Fe (CrPt₃, FePt, FePt₃ and Fe₃Pt) lay about as far below."], "values": {"mixing_energy_meV_per_atom": 131.1, "interaction_parameter_eV_per_shared_site": 1.049, "formation_energy_eV_per_atom": -0.198, "net_spin_moment_μB_per_atom": 1.1, "mean_sizes_of_spin_moments_in_atomic_spheres_μB": {"Fe": 2.38, "Ta": 0.1, "B": 0.08}, "density_g_per_cm3": 9.84, "volume_Å3_per_atom": 10.41, "volume_above_vegards_law_percent": 2.5}, "structure": {"cell": {"a": 5.281, "c": 4.477}, "sites": [[{"Ta": 0.25, "Fe": 0.75}, "8h", 0.1689, 0.6689, 0], ["B", "4a", 0, 0, 0.25]], "relaxed_in": "r²SCAN", "starting_structure": "one between the relaxed Ta2B and Fe2B, both begun in the structure of Ta2B, which is a measured one from the Crystallography Open Database"}, "ground_state": {"method": "r²SCAN", "program": "dft", "energy_above_hull_meV_per_atom": 222}, "notes_on_the_results": {"notes": ["By a learned potential, Ta2B would distort in this structure and gain 6 meV per atom. Its energy and volume leave that out, while the alloy's cell was free to distort, so the mixing energy may be too low, and the departure from Vegard's law may be the distortion's.", "Among measured and predicted phases the hull is of Fe2B (I4/mcm), Ta2FeB2 (P4/mbm) and Fe, and lies 91 meV per atom below the end members in this structure, from which the mixing energy is taken.", "The mixing energy takes the end members on the cell's own k-points, and would be 130.9 meV per atom with them on their usual meshes. In our tests on small cells of metals, the k-points left errors of up to 4 meV per atom in the mixing energy.", "The cell's spins were started in the ferromagnetic order that was found for Fe2B. No other start was tried, so a lower state may exist, and a real alloy's spins may be disordered. The mixing energy is taken from each end member's own lowest state, which for Ta2B has no moments.", "The structure is the supercell's average, in Ta2B's symmetry, and the atoms lie up to 0.38 Å from its sites. A learned potential took the relaxation's first steps, and DFT finished it.", "The formation energy is relative to ferromagnetic bcc Fe, bcc Ta and α-rhombohedral B."]}, "run_times": {"this_property": ["r²SCAN single point, 5 runs (6 atoms): from 9 s (5×5×5 k-mesh, spin-polarised) to 26 s (1,008 k-points) on 4 vCPUs, summing to 90 s.", "r²SCAN relaxation, 2 runs (6 atoms): 5 s (8×8×8 k-mesh, 5 steps) and 10 s (1,008 k-points, 4 steps) on 16 vCPUs (Intel Xeon).", "r²SCAN single point with band energies (6 atoms, 8×8×8 k-mesh, bands at 248 k-points): 7 s on 16 vCPUs (Intel Xeon).", "r²SCAN single point with density of states (6 atoms, 6×6×6 k-mesh, 12×12×12 k-mesh for the density of states): 18 s on 4 vCPUs (Intel Xeon).", "r²SCAN+SOC single point with density of states (6 atoms, 6×6×6 k-mesh, 12×12×12 k-mesh for the density of states): 19 s on 16 vCPUs (Intel Xeon).", "The learned potential PET-OMat, first guess at the structure, which DFT may not use (6 atoms): 6 s on 4 vCPUs (Intel Xeon).", "r²SCAN single point, 14 runs: from 5 s (6 atoms, 9×9×9 k-mesh, light settings) to 18 s (6 atoms, 12×12×12 k-mesh, spin-polarised) on 4 vCPUs (Intel Xeon), summing to 2.7 min.", "r²SCAN single point, 5 runs: from 14 s (12 atoms, 768 k-points, spin-polarised) to 6.6 min (60 atoms, 144 k-points, spin-polarised) on 16 vCPUs (Intel Xeon), summing to 8.0 min.", "r²SCAN relaxation, 5 runs (spin-polarised): from 7 s (6 atoms, 9×9×9 k-mesh, 6 steps) to 7.9 min (60 atoms, 75 k-points, 6 steps) on 16 vCPUs (Intel Xeon), summing to 8.8 min.", "r²SCAN relaxation, 2 runs (6 atoms, spin-polarised): 8 s (256 k-points, 2 steps) and 12 s (7×7×7 k-mesh, 6 steps) on 4 vCPUs (Intel Xeon).", "r²SCAN single point with band energies (6 atoms, 12×12×12 k-mesh, bands at 349 k-points, spin-polarised): 8 s on 16 vCPUs (Intel Xeon).", "The learned potential PET-OMat, relaxations of the shaken end members, with the choice of their supercell (60 atoms): 23 s on 4 vCPUs (AMD EPYC).", "icet and the learned potential PET-OMat, search for a special quasirandom structure, and its relaxation to start DFT from (60 atoms): 48 s on 4 vCPUs (AMD EPYC).", "Together these used 5.1 vCPU-hours.", "Of these, the runs added for a random alloy's supercell (methods run: r²SCAN, a learned potential) used 5.0 vCPU-hours.", "A calculation may also rest on runs that weren't added for it.", "Its runs, timed or not, include those on its pure end members."]}}